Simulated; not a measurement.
{"formula": "KNaTl2I4", "space_group": "P2/m", "property": "refractive index and optical absorption", "method": {"name": "r²SCAN+rVV10 by independent particles, moved to HSE06's gap, without excitons, local fields, phonons or spin–orbit coupling", "program": "dft", "known_error": "In our tests on 54 crystals with direct gaps over 1.2 eV, it missed the refractive index measured below the gap by 3% on average, while Abbe numbers were about a quarter too high, and absorption near the edge was often only half the measured."}, "notes": ["If p, d or f levels of Tl and I form a band edge, spin–orbit coupling mixes them, which can shrink the spread between polarisations.", "The onsets share the error of HSE06's gap. In our tests on ten halides of Tl or Pb, HSE06 without spin–orbit coupling missed the measured gap by 0.3 eV on average, either way.", "In our tests on five halides of Tl or Pb, HSE06's gap with the coupling was 0.4 to 1.0 eV narrower than the measured one.", "Coordinates of k are in the reciprocal axes of the conventional cell.", "The remaining notes are on the crystal's structure and ground state.", "Without spin–orbit coupling, the gap in r²SCAN+rVV10 of a halide of Tl or Pb is typically about 10% too narrow.", "With spin–orbit coupling a gap in r²SCAN+rVV10 is usually too narrow, so it needn't be nearer the real one than the gap without."], "caution": "Some of these results are doubtful; see the notes after them.", "structure": {"cell": {"a": 8.343, "b": 4.799, "c": 8.482, "beta": 108.97}, "sites": [["K", "1a", 0, 0, 0], ["Na", "1e", 0.5, 0.5, 0], ["Tl", "1f", 0, 0.5, 0.5], ["Tl", "1g", 0.5, 0, 0.5], ["I", "2m", 0.2665, 0, 0.7678], ["I", "2n", 0.2579, 0.5, 0.239]], "relaxed_in": "r²SCAN+rVV10", "starting_structure": "a calculated one from the Alexandria database"}, "values": {"refractive_index_at_long_wavelengths": 2.07, "electronic_permittivity": 4.27, "refractive_index_at_589_nm": 2.16, "refractive_index_at_589_nm_by_polarisation": {"along b": 2.15, "along a": 2.15, "perpendicular to the ab plane": 2.19}, "birefringence_at_long_wavelengths": 0.03, "birefringence_at_589_nm": 0.037, "abbe_number": 15, "onset_of_direct_absorption_at_1_per_μm_eV": 3.86, "onset_above_band_gap_eV": 0.35, "onset_of_direct_absorption_at_10_per_μm_eV": 4.47, "direct_absorption_at_589_nm_per_μm": 0, "efficiency_of_an_ideal_solar_cell_0.5_μm_thick_by_direct_absorption_percent": 0.5}, "ground_state": {"method": "r²SCAN+rVV10", "program": "dft", "energy_above_hull_meV_per_atom": 26, "magnetic_order": "none"}, "notes_on_the_results": {"notes": ["Every transition is moved up by 0.35 eV, which makes the least direct gap 3.51 eV, as in HSE06. That is also its band gap.", "The transition across r²SCAN+rVV10's least direct gap, at the zone-boundary point k = (0, 0, 0.5), is allowed: its Kane energy 2|p|²/m is 1.18 eV, as a mean over polarisations.", "Direct absorption that is under 1 per μm, but can still matter in a thick piece, begins at the least direct gap of 3.51 eV.", "Some polarisation reaches 1 per μm at 3.56 eV, and at 4.08 eV all of them do, a spread of 0.52 eV. The first polarisation lies perpendicular to the ab plane and the last nearly perpendicular to the bc plane, 80° apart.", "Up to 11 eV, the mean ε₂, smoothed by 0.1 eV, has a peak of 11 at 5.5 eV.", "Spin–orbit coupling, which is left out, narrows the least direct gap by 0.35 eV, and may move the onsets by as much. A solar cell's efficiency could be far from this one."]}, "run_times": {"this_property": ["HSE06 single point with band energies (8 atoms, 16 k-points, bands at 1 k-point): 11 s on 16 vCPUs (Intel Xeon).", "r²SCAN+rVV10 single point with independent-particle optics (8 atoms, 54 k-points, 110 bands, k·p interpolation between the k-points): 40 s on 4 vCPUs (Intel Xeon).", "r²SCAN+rVV10 single point with independent-particle optics (8 atoms, 54 k-points, 1 k-point for the optics, 22 empty bands): 30 s on 4 vCPUs (Intel Xeon).", "Together these used 7.6 vCPU-minutes."]}}